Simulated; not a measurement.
{"formula": "InAs", "space_group": "F-43m", "property": "point defect", "of": {"defect": "O on As's site"}, "method": {"name": "HSE06 supercell at one k-point, with the atoms relaxed from where r²SCAN+rVV10 left them after a search in PBEsol, and corrected for its size, with r²SCAN+rVV10's changes of energy in a larger supercell of 128 atoms", "program": "VASP 6.6.1, with our DFT code for the band gap and the permittivities, and pydefect 0.10.1 for the correction", "known_error": "Twenty donors' levels were 0.13 eV from measured ones on average, but the eight deeper than 0.1 eV were 0.3 off and the worst 1.2; those tests had no larger supercell and no relaxation in the hybrid."}, "notes": ["Charges from +1 to −3 were calculated, in a supercell of 54 atoms whose images lie 12.9 Å apart. There, at one mean-value k-point, away from Γ, VASP relaxed 15 defect structures with PBEsol, and then, with r²SCAN+rVV10, the best at each charge that the defect held. A relaxation stops, often at its first step in the second functional, once it is predicted to gain under 4 meV more in the first or 8 meV in the second, and that gain is counted. One that runs out of steps may have up to 50 meV left. The size correction (after Kumagai and Oba) uses a static permittivity of 14.9, from our DFT code's perturbation theory with r²SCAN. That functional gives this crystal a direct gap of only 0.15 eV, so the permittivity is a rough one, from a coarse k-mesh that avoids the points of high symmetry.", "Only the nearest neighbours are listed, so longer bonds may be left out."], "caution": "Some of these results are doubtful; see the notes after them.", "values": {"host_band_gap_eV": 0.43, "stable_charges": [1, 0], "further_charges_may_be_stable": true, "transition_levels": [{"charges": "+1/0", "above_valence_band_eV": null, "below_conduction_band_eV": null}]}, "structure": {"cell": {"a": 6.082}, "sites": [["In", "4a", 0, 0, 0], ["As", "4c", 0.25, 0.25, 0.25]], "relaxed_in": "r²SCAN+rVV10", "starting_structure": "a measured one from the Crystallography Open Database"}, "ground_state": {"method": "r²SCAN+rVV10", "program": "our DFT code", "energy_above_hull_meV_per_atom": 0, "magnetic_order": "none"}, "notes_on_the_results": {"notes": ["VASP then relaxed the perfect cell and five of the defect's structures in HSE06, on the same lattice but without dispersion forces. The perfect cell's atoms hardly moved. The valence-band top is the perfect cell's highest level, moved by r²SCAN's step from its k-point to the true top, and the gap of 0.4 eV is HSE06's by our DFT code.", "With r²SCAN+rVV10, VASP also relaxed the states that are stable or nearly so in a larger supercell, of 128 atoms whose images lie 17.2 Å apart, and corrected them likewise. That changed their energies by −0.16 eV at +1 and −0.07 eV at 0. HSE06 wasn't run in that cell, and its energies at those charges are given the same changes.", "As the Fermi level rises through the gap, the defect's charge goes from +1 to 0. (+1/0) isn't settled: at a charge of 0, not every starting structure settled in the search for a distortion that traps its electron. It isn't known whether the defect can turn negative.", "Counting from the valence-band top, the study from r²SCAN+rVV10's energies, in the same gap, has (+1/0) not settled.", "At a charge of +1, it has 4 In at 2.35 to 2.45 Å, where As had 4 In at 2.63 Å.", "The defect's own relaxation in HSE06 gained 0.01 eV at +1, 0.01 eV at 0, 0.01 eV at −1, 0.05 eV at −2 and 0.03 eV at −3.", "These further numbers aren't settled. By HSE06's own states, at +1, 0, −1, −2 and −3, (+1/0) lies 0.34 eV inside the conduction band.", "The remaining notes are on the crystal's structure and ground state.", "In r²SCAN+rVV10, a gap as narrow as this crystal's is often half the real one, or less."]}, "run_times": {"this_property": ["Our DFT code, r²SCAN single point, 2 runs (2 atoms): 2 s (6×6×6 k-mesh) and 6 s (9×9×9 k-mesh) on 4 vCPUs (AMD EPYC 9R45).", "Our DFT code, r²SCAN single point with band energies, 4 runs (2 atoms, 7×7×7 k-mesh): from 3 s (bands at 2 k-points) to 5 s (bands at 4 k-points) on 4 vCPUs, summing to 16 s.", "Our DFT code, HSE06 single point with band energies, 2 runs (2 atoms, 7×7×7 k-mesh): 5 s (bands at 1 k-point) and 17 s (bands at 2 k-points) on 16 vCPUs (AMD EPYC).", "Our DFT code, r²SCAN DFPT permittivity and Born charges with their ground state (2 atoms, 5×5×5 k-mesh): 16 s on 4 vCPUs (Intel Xeon Platinum 8488C).", "Our DFT code, r²SCAN DFPT Γ-point phonons with their ground state (2 atoms, 5×5×5 k-mesh): 31 s on 4 vCPUs (Intel Xeon Platinum 8259CL).", "pydefect, finite-size charge corrections, 25 runs: 2 to 4 s each on 4 vCPUs, summing to 58 s.", "Its runs, timed or not, include those on the perfect crystal, and the semilocal search for the defect's structures."]}}